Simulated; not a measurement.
{"formula": "C6H9ClN4O5", "space_group": "P-1", "property": "relaxed structure and formation energy", "method": {"name": "r²SCAN+rVV10", "program": "dft", "known_error": "On molecular and organic crystals with hydrogen in our tests, none with a Hubbard U, it put 14 formation energies 0.1 eV per atom below their measured enthalpies, and made volumes 5% too small, on average. Its competing phases and elements may have used any of our builds. Put on one zero, their energies agreed within 0.13 meV per atom in nine of ten, but about one magnetic run in fifty ended in another state."}, "notes": ["The hull is built from a list of measured and predicted phases of these elements, in the same method. Most of those were relaxed by a learned potential and then loosely by DFT, which in a few left the potential's cell as it was.", "The formation energy leaves out zero-point energy, which matters with so much hydrogen, and in our tests those of compounds rich in N–H bonds lay 0.06 to 0.19 eV per atom below their measured enthalpies.", "The cohesive energy is relative to free atoms, and not to free molecules.", "An organic compound can lie far above the hull and still keep, since its bonds change only over high barriers.", "The groups are judged by their atoms' distances, and leave out bonds to metals.", "A label such as C1 counts that element's sites, in the structure's order.", "The formation energy is relative to graphite, H₂ molecules, O₂ molecules, N₂ molecules and Cl₂ molecules.", "Our list of phases has no other structure of this formula, so none was compared.", "In a crystal of molecules, the gap in r²SCAN+rVV10 was typically 35 to 45% narrower than by G₀W₀ in our tests."], "caution": "Some of these results are doubtful; see the notes after them.", "structure": {"cell": {"a": 7.946, "b": 7.418, "c": 9.053, "alpha": 76.61, "beta": 73.7, "gamma": 67.2}, "sites": [["C", "2i", -0.0232, 0.2517, 0.0207], ["C", "2i", 0.0774, 0.2492, 0.868], ["C", "2i", 0.0946, 0.0941, 0.106], ["C", "2i", 0.2066, 0.6099, 0.9247], ["C", "2i", 0.3001, 0.4339, 0.0098], ["C", "2i", 0.3267, 0.616, 0.7792], ["H", "2i", 0.044, 0.3416, 0.7617], ["H", "2i", 0.0702, 0.041, 0.2288], ["H", "2i", 0.1174, 0.6815, 0.4727], ["H", "2i", 0.2591, 0.3679, 0.1268], ["H", "2i", 0.316, 0.7251, 0.6772], ["H", "2i", 0.2099, 0.8393, 0.4506], ["H", "2i", 0.3465, 0.056, 0.7774], ["H", "2i", 0.4028, 0.5999, 0.3075], ["H", "2i", 0.4296, 0.7931, 0.0544], ["O", "2i", 0.1065, 0.3449, 0.3896], ["O", "2i", 0.2125, 0.0347, 0.5431], ["O", "2i", 0.2122, 0.7322, 0.4044], ["O", "2i", 0.3539, 0.2715, 0.5163], ["O", "2i", 0.401, 0.1126, 0.3009], ["N", "2i", 0.2403, 0.1, 0.8693], ["N", "2i", 0.2548, 1.0033, 1.0132], ["N", "2i", 0.4627, 0.3433, 0.9198], ["N", "2i", 0.479, 0.4535, 0.7802], ["Cl", "2i", 0.2703, 0.1911, 0.4377]], "relaxed_in": "r²SCAN+rVV10", "before_relaxation": {"source": "a measured one from the Crystallography Open Database", "space_group": "P-1", "cell": {"a": 7.769, "b": 7.958, "c": 9.826, "alpha": 69.94, "beta": 70.38, "gamma": 65.39}, "sites": [["C", "2i", 0.0118, 0.2288, 0.0058], ["C", "2i", 0.1084, 0.2285, 0.8595], ["C", "2i", 0.1306, 0.0663, 0.0881], ["C", "2i", 0.1698, 0.6311, 0.9391], ["C", "2i", 0.2703, 0.4576, 0.0216], ["C", "2i", 0.2784, 0.6363, 0.795], ["H", "2i", 0.0662, 0.3206, 0.7734], ["H", "2i", 0.1019, 0.0265, 0.1947], ["H", "2i", 0.1837, 0.6845, 0.4552], ["H", "2i", 0.2324, 0.4105, 0.1271], ["H", "2i", 0.2482, 0.7383, 0.7098], ["H", "2i", 0.2895, 0.8011, 0.4228], ["H", "2i", 0.3585, 0.0451, 0.7782], ["H", "2i", 0.4762, 0.5543, 0.2868], ["H", "2i", 0.4864, 0.7475, 0.041], ["O", "2i", 0.0772, 0.3443, 0.391], ["O", "2i", 0.1729, 0.0493, 0.5517], ["O", "2i", 0.2921, 0.7002, 0.4092], ["O", "2i", 0.3383, 0.2516, 0.4995], ["O", "2i", 0.3661, 0.1156, 0.3157], ["N", "2i", 0.2705, 0.0762, 0.8607], ["N", "2i", 0.2875, 0.9743, 0.9997], ["N", "2i", 0.4261, 0.3676, 0.9314], ["N", "2i", 0.4313, 0.4759, 0.7942], ["Cl", "2i", 0.2387, 0.19, 0.4393]]}}, "values": {"formation_energy_eV_per_atom": -0.193, "energy_above_hull_meV_per_atom": 537, "cohesive_energy_eV_per_atom": 4.27, "band_gap_eV": 3.6, "gap_is_direct": true, "least_direct_gap_eV": 3.6, "density_g_per_cm3": 1.79, "volume_Å3_per_atom": 9.35, "magnetic_order": "none", "covalent_groups_of_non_metals_per_formula_unit": {"C6H7N4": 1, "H2O": 1, "ClO4": 1}, "dimensions_of_bonding": 0, "is_polar": false, "nearest_neighbours_Å": {"H–O": 0.97, "H–N": 1.01, "C–H": 1.08, "C–N": 1.33, "C–C": 1.39, "O–Cl": 1.44}, "neighbours": {"C1 and C4": "3 C at 1.39 to 1.45 Å", "C2, C3, C5 and C6": "1 H at 1.08 Å, 1 N at 1.33 to 1.34 Å and 1 C at 1.39 to 1.41 Å (N–C–C 107 to 111°)", "H1, H2, H4 and H5": "1 C at 1.08 Å", "H3 and H6": "1 O at 0.97 Å, facing 1 O at 1.84 to 1.92 Å (O–H···O 165 to 178°)", "H7": "1 N at 1.01 Å, facing 1 O at 1.94 Å (N–H···O 149°)", "H8": "1 N at 1.05 Å, facing 1 O at 1.59 Å (N–H···O 164°)", "H9": "1 N at 1.07 Å, facing 1 N at 1.69 Å (N–H···N 178°)", "O1, O2, O4 and O5": "1 Cl at 1.44 to 1.46 Å", "O3": "2 H at 0.97 Å (107° apart)", "N1, N3 and N4": "1 H at 1.01 to 1.07 Å, 1 C at 1.33 to 1.34 Å and 1 N at 1.34 to 1.35 Å (C–N–N 109 to 112°)", "N2": "1 C at 1.33 Å and 1 N at 1.35 Å (C–N–N 105°)", "Cl": "4 O (1 at 1.44, 1 at 1.45 and 2 at 1.46 Å)"}, "lowest_mixture_of_other_formulas": [{"formula": "C3H3O3N3", "space_group": "C2/c", "share_of_atoms": 0.4, "formation_energy_eV_per_atom": -0.711, "structure_is_from": "the Materials Project"}, {"formula": "NH4Cl", "space_group": "P-43m", "share_of_atoms": 0.24, "formation_energy_eV_per_atom": -0.706, "structure_is_from": "the Materials Project"}, {"formula": "NH4HCO3", "space_group": "Pccn", "share_of_atoms": 0.2, "formation_energy_eV_per_atom": -0.965, "structure_is_from": "the Materials Project"}, {"formula": "C", "share_of_atoms": 0.1}, {"formula": "CO2", "space_group": "Pa-3", "share_of_atoms": 0.06, "formation_energy_eV_per_atom": -1.384, "structure_is_from": "the Materials Project"}], "energy_above_that_mixture_meV_per_atom": 537}, "measured": ["The calculation began from the structure of COD 2014786 (doi:10.1107/S0108270105010887)."], "notes_on_the_results": {"notes": ["DFT reaches this structure both by itself and after a learned potential has taken the relaxation's first steps. No distortion of lower symmetry was looked for, except any that an order of spins or orbitals brings, so the crystal may be unstable against one.", "The crystal's relaxation moved far from the starting structure.", "Its volume ends 7% smaller and its cell's c ends 8% shorter than in the measured structure from which it began. The calculation leaves out thermal and zero-point expansion.", "The strongest bonds, judged by their lengths, form separate C₆H₇N₄, ClO₄ and H₂O groups, and the shortest contact between those is H–O at 1.59 Å. Between atoms other than H it is O–N at 2.62 Å.", "No moments survive from a start with parallel spins.", "The band gap is direct, at the zone-boundary point k = (0, 0.5, 0). The valence bands are as high at the zone-boundary point k = (0, 0.5, 0.5), to within 0.01 eV. Here k is in the reciprocal axes of the conventional cell."]}, "run_times": {"relaxation_and_ground_state": ["The learned potential PET-MAD, first guess at the structure, which DFT may not use (50 atoms): 32 s on 4 vCPUs (Intel Xeon).", "r²SCAN+rVV10 single point, 2 runs (50 atoms, 3×3×3 k-mesh, spin-polarised): 13 s each on 16 vCPUs (AMD EPYC).", "r²SCAN+rVV10 relaxation, 6 runs (50 atoms): from 10 s (3×3×3 k-mesh, 2 steps) to 63 s (3×3×3 k-mesh, 23 steps) on 16 vCPUs (AMD EPYC), summing to 3.0 min.", "r²SCAN+rVV10 single point with band energies, 3 runs (50 atoms, 3×3×3 k-mesh): from 11 s (bands at 30 k-points) to 23 s (bands at 94 k-points) on 16 vCPUs (AMD EPYC), summing to 49 s.", "Together these used 69 vCPU-minutes."]}}